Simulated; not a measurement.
{"series": "A molecule breaks one of a surface atom's bonds (the etchant: HF; the surface: α-cristobalite SiO₂(101) with 4.9 single silanols per nm²; the site: 1; the bond: to CF₃; the atom's end groups: (CF₃); the atom's bonds to the solid: 3)", "what_changes": "the proton's relay", "about": "These values are gathered from the members' own records, and the series may have further members that aren't given here. A pair of members is compared in the methods that have both. The methods disagree on it if two put it in opposite orders, each by more than any stated margin, and it's otherwise too close to tell if one is within that margin. Signs are counted likewise. A percentage is null where the mean size is within the margin. Agreement between methods doesn't show that they're right.", "quantities": [{"quantity": "the reaction energy, in eV", "methods_and_checks": [{"for": ["H₂O"], "about": "Plane-wave PAW DFT on slabs in VASP 6.6.1, with no zero-point terms. A learned potential proposed the structures, r²SCAN+rVV10 converged them, and any other method is a single point on those. Where 17 saddles from the same search were set against experiments, mostly for small molecules on silicon and metals, r²SCAN+rVV10's energy from the gas was off by 0.38 eV on average (70% of their mean size), and too low in 16. Against seven measured activation energies of eliminations from silanes, halodisilanes and germanes in the gas, r²SCAN+rVV10 with zero-point terms was off by 0.18 eV on average (8%), and missed our mark on the changes between like reactions (0.28 eV off, or about 100% of their mean size). On those molecules ωB97M-V (7%) and CCSD(T) (5%) met our marks. The highest step of one atom's removal didn't predict the measured activation energies of eight whole etches of Si and SiO₂, and missed our mark. Three of those, all by halogens or their atoms, had a stage for which no path to a stable product was found, and the other five were off by 0.8 eV on average (about 80%). These checks, and any counts of repeated searches, are from calculations in our DFT code, another code. The quickest 26 of 28 steps that were searched afresh in both codes had the same sort of outcome, though in one a search found only a part of the path. Their r²SCAN+rVV10 barriers and other energies differed by a mean 0.018 eV (under 2%), and by at most 0.05 eV but for two reaction energies (0.13 and 0.28 eV), whose searches probably found different products. The other 2 weren't compared. RPBE has no dispersion term, so can put a state that dispersion binds, as it does a large adsorbed molecule, far too high. The methods' agreement is therefore also counted without it. A relay comes back unchanged, so it can't change this energy. Any differences here only show which forms of the surface and the product each case's search found."}, {"for": ["none"], "about": "Plane-wave PAW DFT on slabs in VASP 6.6.1, with no zero-point terms. A learned potential proposed the structures, r²SCAN+rVV10 converged them, and any other method is a single point on those. Where 17 saddles from the same search were set against experiments, mostly for small molecules on silicon and metals, r²SCAN+rVV10's energy from the gas was off by 0.38 eV on average (70% of their mean size), and too low in 16. Against seven measured activation energies of eliminations from silanes, halodisilanes and germanes in the gas, r²SCAN+rVV10 with zero-point terms was off by 0.18 eV on average (8%), and missed our mark on the changes between like reactions (0.28 eV off, or about 100% of their mean size). On those molecules ωB97M-V (7%) and CCSD(T) (5%) met our marks. The highest step of one atom's removal didn't predict the measured activation energies of eight whole etches of Si and SiO₂, and missed our mark. Three of those, all by halogens or their atoms, had a stage for which no path to a stable product was found, and the other five were off by 0.8 eV on average (about 80%). These checks, and any counts of repeated searches, are from calculations in our DFT code, another code. The quickest 26 of 28 steps that were searched afresh in both codes had the same sort of outcome, though in one a search found only a part of the path. Their r²SCAN+rVV10 barriers and other energies differed by a mean 0.018 eV (under 2%), and by at most 0.05 eV but for two reaction energies (0.13 and 0.28 eV), whose searches probably found different products. The other 2 weren't compared. RPBE has no dispersion term, so can put a state that dispersion binds, as it does a large adsorbed molecule, far too high. The methods' agreement is therefore also counted without it. A value “on a cluster” is a hybrid's on the slab, corrected to the named method on a cluster that is cut from it, and so isn't independent of that hybrid's. A relay comes back unchanged, so it can't change this energy. Any differences here only show which forms of the surface and the product each case's search found."}], "members": [{"member": "H₂O", "r²SCAN+rVV10": -1.81, "HSE06-D3(BJ)": -1.8, "rev-vdW-DF2": -1.69, "RPBE": -1.95}, {"member": "none", "r²SCAN+rVV10": -1.82, "CCSD(T) on a cluster": -1.9, "HSE06-D3(BJ)": -1.8, "rev-vdW-DF2": -1.69, "RPBE": -1.96, "ωB97M-V on a cluster": -1.82}], "agreement": {"margin": 0.03, "all methods but RPBE and CCSD(T) on a cluster and ωB97M-V on a cluster": {"on_each_member's_sign": {"agree": 2, "disagree": 0}, "on_each_pair's_order": {"agree": 0, "disagree": 0, "too_close_to_tell": 1}}, "all methods": {"on_each_member's_sign": {"agree": 2, "disagree": 0}, "on_each_pair's_order": {"agree": 0, "disagree": 0, "too_close_to_tell": 1}}, "HSE06-D3(BJ) against r²SCAN+rVV10": {"on_each_member's_sign": {"agree": 2, "disagree": 0}, "on_each_pair's_order": {"agree": 0, "disagree": 0, "too_close_to_tell": 1}, "mean_difference": 0.015, "mean_absolute_difference_as_percent_of_the_mean_size": 0.8, "mean_absolute_difference_in_changes_between_members_as_percent_of_their_mean_size": null}, "rev-vdW-DF2 against r²SCAN+rVV10": {"on_each_member's_sign": {"agree": 2, "disagree": 0}, "on_each_pair's_order": {"agree": 0, "disagree": 0, "too_close_to_tell": 1}, "mean_difference": 0.125, "mean_absolute_difference_as_percent_of_the_mean_size": 6.9, "mean_absolute_difference_in_changes_between_members_as_percent_of_their_mean_size": null}, "RPBE against r²SCAN+rVV10": {"on_each_member's_sign": {"agree": 2, "disagree": 0}, "on_each_pair's_order": {"agree": 0, "disagree": 0, "too_close_to_tell": 1}, "mean_difference": -0.14, "mean_absolute_difference_as_percent_of_the_mean_size": 7.7, "mean_absolute_difference_in_changes_between_members_as_percent_of_their_mean_size": null}}}]}